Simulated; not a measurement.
{"formula": "CaMg30ZnO32", "space_group": "P4/mmm", "property": "effective masses", "method": {"name": "r²SCAN without spin–orbit coupling or phonons, as the bare bands' conductivity masses, averaged over each edge's carriers at 300 K", "program": "The DFT code and BoltzTraP2 26.3.1", "known_error": "We have no test on bands as narrow as its holes', whose masses depend strongly on the functional, and whose real carriers often hop as small polarons, while in our tests the electrons' masses of 12 semiconductors were 8% off HSE06's."}, "notes": ["A carrier's mass is the harmonic mean over directions.", "The distance to the next band is the least at one k-point, among the states within 0.1 eV of the edge.", "The calculated cell is nearly 32 copies of a smaller one. That folds the bands, so the next band can be the same one, brought from another wavevector.", "The remaining notes are on the crystal's structure and ground state.", "The gap in r²SCAN is typically 20 to 30% too narrow, by our tests."], "values": {"electron_mass_mₑ": 0.38, "electron_density_of_states_mass_mₑ": 0.37, "effective_density_of_conduction_states_at_300_K_per_cm3": 5.7e+18, "distance_to_the_next_conduction_band_eV": 2.23, "hole_mass_mₑ": 5.1, "hole_masses_by_direction_mₑ": {"in the ab plane": 3.9, "along c": 13}, "hole_density_of_states_mass_mₑ": 5.1, "effective_density_of_valence_states_at_300_K_per_cm3": 2.9e+20, "distance_to_the_next_valence_band_eV": 0.03}, "structure": {"cell": {"a": 8.459, "c": 8.461}, "sites": [["Ca", "1a", 0, 0, 0], ["Mg", "1b", 0, 0, 0.5], ["Mg", "1d", 0.5, 0.5, 0.5], ["Mg", "2e", 0, 0.5, 0.5], ["Mg", "2f", 0, 0.5, 0], ["Mg", "4j", 0.2531, 0.2531, 0], ["Mg", "4k", 0.2504, 0.2504, 0.5], ["Mg", "8s", 0.2531, 0, 0.253], ["Mg", "8t", 0.2504, 0.5, 0.2503], ["Zn", "1c", 0.5, 0.5, 0], ["O", "2g", 0, 0, 0.2626], ["O", "2h", 0.5, 0.5, 0.2537], ["O", "4i", 0, 0.5, 0.2523], ["O", "4l", 0.2625, 0, 0], ["O", "4m", 0.2521, 0, 0.5], ["O", "4n", 0.2494, 0.5, 0], ["O", "4o", 0.2504, 0.5, 0.5], ["O", "8r", 0.2502, 0.2502, 0.2497]], "relaxed_in": "r²SCAN", "starting_structure": "a calculated one from the Materials Project"}, "ground_state": {"method": "r²SCAN", "program": "dft", "energy_above_hull_meV_per_atom": 19, "magnetic_order": "none"}, "run_times": {"this_property": ["r²SCAN single point with band energies, 5 runs (64 atoms, 3×3×3 k-mesh): from 16 s (bands at 18 k-points) to 2.9 min (bands at 320 k-points) on 16 vCPUs (AMD EPYC), summing to 8.0 min.", "BoltzTraP2, band interpolation and Boltzmann transport (64 atoms, 7 bands, 172 irreducible k-points): 2 s on 4 vCPUs (AMD EPYC).", "Together these used 2.1 vCPU-hours."]}}